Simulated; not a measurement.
{"formula": "V3Co4Zn", "space_group": "P4/mmm", "property": "Bader charges", "method": {"name": "r²SCAN, with Bader's analysis of the density", "program": "our DFT code", "known_error": "In our tests on over 100 crystals, our DFT code's and VASP's mean charges of an element differed by 0.01 e in the median, and by about 0.3 e at most, in perchlorates, where our DFT code's match a calculation with all the electrons."}, "notes": ["Sites are numbered by element in the order of the structure's list, and are given only where an element's atoms differ by 0.05 e or more.", "A Bader charge is not an oxidation state: in a salt it's usually smaller, and in an alloy it also counts how the atoms share the space.", "Our own script averages the atoms' charges, and gives any maximum of the density on a bond between two like atoms of a non-metal or metalloid to those atoms.", "Electrons between the atoms, as in an electride, count as an atom's unless the density has a maximum there.", "The remaining notes are on the crystal's structure and ground state.", "r²SCAN puts the magnetic metals Cr, Fe and Co too low in energy beside many of their compounds, so one that has been made can seem unstable, most of all where that element is among its competing phases.", "r²SCAN can give a metal moments that are too large, or that the real one lacks, and can choose the wrong order."], "structure": {"cell": {"a": 4.068, "c": 5.72}, "sites": [["V", "1a", 0, 0, 0], ["V", "1b", 0, 0, 0.5], ["V", "1c", 0.5, 0.5, 0], ["Co", "4i", 0, 0.5, 0.2436], ["Zn", "1d", 0.5, 0.5, 0.5]], "relaxed_in": "r²SCAN", "starting_structure": "a calculated one from the Alexandria database"}, "values": {"mean_charges_e": {"V": 0.98, "Co": -0.73, "Zn": 0.0}, "charges_of_unlike_sites_e": {"V1": 0.95, "V2": 0.98, "V3": 1.0}, "mean_basin_volumes_Å3": {"V": 9.8, "Co": 13.4, "Zn": 11.7}}, "ground_state": {"method": "r²SCAN", "program": "our DFT code", "energy_above_hull_meV_per_atom": 44, "magnetic_order": "ferromagnetic"}, "run_times": {"this_property": ["Our DFT code, r²SCAN single point with Bader charges (8 atoms, 864 k-points, spin-polarised): 2.6 min on 4 vCPUs (Intel Xeon)."]}}